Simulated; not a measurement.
{"formula": "PdAuAl4", "space_group": "P4/mmm", "property": "orbital make-up of the electronic states", "method": {"name": "r²SCAN, with Löwdin's projections of the states", "program": "our DFT code", "known_error": "In our tests on 61 crystals, our DFT code and VASP agreed within 0.05 eV on a centre and 1 point on a share nine times in ten, but another choice of orbitals often changes a share by 10 to 60% of itself, and typically moves a centre by 0.1 eV, or by 0.3 for an early metal's d and 0.7 for a metal's p."}, "notes": ["Our DFT code projects the states on free atoms' orbitals, made orthogonal by Löwdin's method, and our own script averages over energy, so counts and shares are approximate.", "A shell's centre is the mean energy of the middle 80% of its filled states, over all its element's atoms, and its marks are the means around their 10% and 90% points. Its count includes its share of the bonds, so a formally empty shell has one too.", "Energies are from the Fermi level, and states are counted down to −12 eV, or −17 for Al 3p. A shell may have gaps between its marks, so its centre is a mean and needn't be a level. Weight in a distant band can pull a mark far out, and the centre too.", "Densities of states are of both spins, and are converged to about 5%, except beside narrow peaks and in dips. Those at the Fermi level are averaged over about 0.1 eV, so beside a steep edge they take in its tail.", "The rest of the states lies in shells that aren't named, such as most elements' outer s, or in no orbital, as between the atoms. Most metals' empty p shells aren't projected on, so their neighbours' counts and shares take in part of that weight.", "These states are calculated without spin–orbit coupling, which would split Au 5d."], "structure": {"cell": {"a": 4.211, "c": 5.973}, "sites": [["Pd", "1a", 0, 0, 0], ["Au", "1d", 0.5, 0.5, 0.5], ["Al", "4i", 0, 0.5, 0.2411]], "relaxed_in": "r²SCAN", "starting_structure": "a calculated one from the Alexandria database"}, "values": {"filled_shells": {"Pd 4d": {"electrons_per_atom": 9.3, "centre_eV": -4.36, "lower_mark_eV": -5.6, "upper_mark_eV": -3.0}, "Au 5d": {"electrons_per_atom": 9.5, "centre_eV": -6.19, "lower_mark_eV": -7.1, "upper_mark_eV": -4.7}, "Al 3p": {"electrons_per_atom": 2.1, "centre_eV": -3.56, "lower_mark_eV": -7.7, "upper_mark_eV": -0.5}}, "states_at_the_fermi_level_per_eV_per_atom": 0.35, "mean_states_per_eV_per_atom_in_ranges_from_the_fermi_level": {"−1.5 to 0 eV": 0.39, "−0.3 to 0 eV": 0.35, "0 to 0.3 eV": 0.32, "0 to 1.5 eV": 0.25}, "shares_at_the_fermi_level_percent": {"Al 3p": 72, "Pd 4d": 6, "Au 5d": 3, "the rest": 18}, "states_at_the_fermi_level_per_eV_per_atom_of_its_element": {"Pd 4d": 0.13, "Au 5d": 0.07, "Al 3p": 0.38}}, "ground_state": {"method": "r²SCAN", "program": "our DFT code", "energy_above_hull_meV_per_atom": 12, "magnetic_order": "none"}, "notes_on_the_results": {"notes": ["Within 1.5 eV of the Fermi level the density of states, per eV and atom and averaged over about 0.1 eV, is highest (0.45) at the lower end of that range. Within 1.5 eV of the Fermi level it is lowest (0.14) at the upper end of that range."]}, "run_times": {"this_property": ["Our DFT code, r²SCAN single point with density of states (6 atoms, 486 k-points, 2,816-point k-mesh for the density of states): 22 s on 4 vCPUs (AMD EPYC)."]}}